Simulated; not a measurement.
{"fragment": "RhCl(CO)2", "formula": "RhC2O2Cl", "covered_by": "B*, 24 in the cell, or 23.8 a nm²", "face": "Rh(111)", "about": "Part of a network of reactions for the thermal atomic layer deposition of Rh on itself. The slab was cut from the crystal at rev-vdW-DF2's lattice (a = 3.811 Å), and is 6.6 Å thick, with its lowest 50% of atoms held. In rev-vdW-DF2's tests of this slab with Cl, CO and an adatom, a finer k-mesh than the energies' moved an energy of adsorption by up to 0.01 eV (0.6%), a wider cell (where the site was the same) by 0.04 eV (2.1%), and more held layers by 0.06 eV (3.0%), where the percentages are of those energies' mean size. The clean slab has no moment in rev-vdW-DF2, but r²SCAN+rVV10 has a magnetic state that is 3 meV an atom lower, which isn't used.", "method": "Plane-wave PAW DFT in our DFT code. rev-vdW-DF2 made the structures and vibrations, from starts that learned potentials proposed, and r²SCAN+rVV10, optB88-vdW and RPBE are single points on those structures. optB88-vdW is close kin to rev-vdW-DF2, so their agreement shows little. RPBE has no dispersion, so it binds large fragments too weakly, to the slab and to each other. A star marks what is adsorbed. Energies are electronic, with no zero-point energy unless they say so. PET-MAD ran with D3 dispersion. The slab is Rh64, with its lowest 32 atoms held, in a cell of 1.01 nm² by 25 Å, with a dipole correction. Its k-mesh is 2×2 shifted for structures and 3×3 shifted for energies, which are extrapolated from a Gaussian smearing of 0.2 eV. Each energy had a search for lower electronic states. rev-vdW-DF2's also tested for a magnet, and the other methods have spin only where it found one. In a bond or a structure the slab's atoms are marked (s) and the layer's (l), and z is from the slab's highest atom under the layer alone. Atoms count as bonded within 1.22 times the sum of their covalent radii plus 0.1 Å, and hollows of different stacking aren't told apart. Wavenumbers are with the slab held still, so by the reduced mass the stretch of a bond to one of its atoms is too low, by up to about half where that atom is much the lighter. The layer is held still too, so the stretch of a heavy atom's bond to one of its light atoms can be several times too low. The layer serves as the surface. Its atoms stay near their places in the lowest arrangement found in which all touch the slab, and none of the slab's moves by over about 1.8 Å. Each energy is taken against that layer alone. Whatever the equation names is added to the whole layer. Whether such a layer would form, or last at a process's temperature, isn't tested here.", "the_layer_alone_in_rev-vdW-DF2": {"copies_by_their_bonds": {"B to 3 Rh": 8, "B to 6 Rh": 6, "B to 4 Rh": 4, "B to 2 Rh": 3, "B to 5 Rh": 2, "B to 1 Rh": 1}, "contacts_of_bonding_length_between_copies": {"B–B": 23}, "copies_under_a_slab_atom": 8, "it_rebuilds_the_face": "It moves atoms of the slab by up to about 1.7 Å."}, "known_errors": ["Against 9 binding energies of H, O and small molecules on Ru, Rh and Ir, derived from measurements, the mean absolute error was 0.33 eV (29% of the mean size) in rev-vdW-DF2, 0.49 (43%) in r²SCAN+rVV10, 0.33 (29%) in optB88-vdW and 0.29 (25%) in RPBE. In rev-vdW-DF2, all of them were too strong. RPBE's error is mostly that of NH₃ and two alkanes, which it binds too weakly or not at all. In rev-vdW-DF2, 7 differences between them of over 0.2 eV (0.61 on average) were 25% off, and 100% had the right sign. So rev-vdW-DF2 missed our pass mark (0.2 eV and 25%, with differences under 50% off and 85% right in sign). Trends between faces are barely tested. No measured case had a halogen, a precursor or a large ligand, or was on Mo or a compound.", "In all 26 whole reactions that were checked against tabulated enthalpies (of metal halides, carbonyls and RuO₄), all four methods put the way from the gaseous precursor to the film too far uphill, by a mean 1.6 to 1.9 eV a molecule (47% to 57% of the mean size). Their spread doesn't show this error, and how it's shared among the steps is unknown.", "That check is of clean faces. Among spectators only two values were checked, water's binding among O on Ru and CO's barrier to burning among O on Rh (with 0.44 of a layer, against the measured 0.5), and the mean absolute error was 0.18 eV (20% of the mean size) in rev-vdW-DF2, 0.33 (37%) in r²SCAN+rVV10, 0.18 (21%) in optB88-vdW and 0.27 (30%) in RPBE. These are too few for a pass.", "A lower arrangement may exist. A fragment that is no step's reactant has seldom had such a start.", "Of 161 random states and tops on covered faces, a search twice as long from another seed found one lower by over 0.1 eV for 29 (18%), by 1.12 eV at most, and only a higher one for 25. It found one for 1 of the 2 that had none.", "In 14 random cases with no spin in the narrower cells, VASP's r²SCAN+rVV10 gave the saddles' heights over their two ends within 0.008 eV of this program's on average (1.0% of their mean size), and 0.04 eV at worst."], "search": "The learned potential PET-MAD relaxed 112 starts, and then 96 changes to the lowest. The starts brought the free molecule down onto the layer, and as that could bond its centre to the surface, 72 more were docked. Another learned potential relaxed the lowest again, with more starts. DFT relaxed 5 of the proposed structures.", "reaction": "RhCl(CO)2(g) → RhCl(CO)2*", "its_energy_eV": {"covered": {"r²SCAN+rVV10": -4.34, "optB88-vdW": -3.97, "RPBE": -2.65, "signs": "agree"}, "clean": {"rev-vdW-DF2": -3.58, "r²SCAN+rVV10": -4.14, "optB88-vdW": -3.53, "RPBE": -1.92}}, "rise_from_the_clean_face_eV": {"r²SCAN+rVV10": -0.21, "optB88-vdW": -0.44, "RPBE": -0.73, "signs": "agree"}, "in_rev-vdW-DF2": {"bonded": "Rh to 3 B and 3 Rh; C to 1 Rh (×2); Cl to 1 B", "bonded_on_the_clean_face": "Rh to 3 Rh; C to 1 Rh (×2); Cl to 2 Rh", "bonds_to_the_slab_Å": {"Rh1–B(l)": [2.13, 2.17, 2.27], "Rh1–Rh(s)": [2.65, 2.71, 2.71], "C2–Rh(s)": [1.99], "C4–Rh(s)": [1.98], "Cl6–B(l)": [1.81]}, "own_bonds_Å": {"Rh1–C2": 2.09, "C2–O3": 1.17, "Rh1–C4": 2.16, "C4–O5": 1.17, "Rh1–Cl6": 2.78}, "bader_charge_e": -0.84, "bader_charges_e": {"Rh1": 0.14, "C2": 0.88, "O3": -1.07, "C4": 0.86, "O5": -1.06, "Cl6": -0.58}, "work_function_eV": {"the_layer_alone": 5.31, "with_it": 5.6}, "structure_Å": "Rh1 0.00 0.00 1.37; C2 1.47 -1.46 1.57; O3 2.26 -1.67 2.41; C4 -1.45 -1.28 2.33; O5 -1.64 -1.52 3.46; Cl6 0.55 1.78 3.43; Rh(s) -1.96 -1.63 0.45; Rh(s) 0.78 -2.08 -0.19; Rh(s) -0.41 0.34 -1.23; B(l) -0.92 1.97 0.74; B(l) 0.55 2.08 1.64; B(l) 1.58 1.05 0.40"}, "doubts": ["Some of these results are doubtful; see the notes after them."], "notes_on_the_results": {"doubts": ["RhCl(CO)2* moves an atom of the slab or the layer by 1.32 Å, so it doesn't simply lie on the face as that was cut.", "In rev-vdW-DF2 1 of 5 starts of RhCl(CO)2* didn't stay as they were. The lowest of those moved an atom of the surface by 1.8 Å, 0.18 eV above the given state.", "On PET-MAD 12 of 112 starts of RhCl(CO)2* broke up, so it may split as it lands. Its state is only the lowest that stayed whole."]}, "run_times": ["a search for a fragment's layers with the learned potential PET-MAD (88 atoms): 3,239 s on 16 vCPUs (AMD EPYC).", "anneals by molecular dynamics, and relaxations with a learned potential, and not DFT (88 atoms): 125 s on one shared H100.", "relaxations with a learned potential, and not DFT, 2 runs (88 to 94 atoms): 2 to 33 s each on one shared H100.", "rev-vdW-DF2 relaxation of a slab in our DFT code, 10 runs (88 to 94 atoms): 79 to 791 s each on 16 vCPUs (AMD EPYC, Intel Xeon).", "rev-vdW-DF2 single point on a slab in our DFT code, with a search for lower electronic states, 5 runs (88 to 94 atoms): 64 to 700 s each on 16 vCPUs (AMD EPYC, Intel Xeon).", "a search for a fragment's poses with the learned potential PET-MAD (94 atoms): 2,206 s on 16 vCPUs (AMD EPYC).", "r²SCAN+rVV10 single point on a slab in our DFT code, with a search for lower electronic states, 2 runs (88 to 94 atoms): 220 to 581 s each on 16 vCPUs (Intel Xeon).", "optB88-vdW single point on a slab in our DFT code, with a search for lower electronic states, 2 runs (88 to 94 atoms): 63 to 68 s each on 16 vCPUs (AMD EPYC, Intel Xeon).", "RPBE single point on a slab in our DFT code, with a search for lower electronic states, 2 runs (88 to 94 atoms): 68 to 92 s each on 16 vCPUs (Intel Xeon).", "rev-vdW-DF2 force constants of an adsorbate by finite differences in our DFT code (94 atoms): 647 s on 16 vCPUs (AMD EPYC)."]}